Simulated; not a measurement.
{"formula": "Sr3Ru4O12", "space_group": "I4/mmm", "property": "magnetic moments under pressure", "method": {"name": "r²SCAN, from cells of slightly less and more volume with the shape and atoms relaxed, at 0 K", "program": "dft", "known_error": "In our tests of r²SCAN on three strongly magnetic metals, the net moment's fall with pressure was within 12% of the measured one in two of them, but three times too small in YFe₂, and in 29 crystals whose d ln m/d ln V was 1 or more, another meta-GGA found no magnetic order in half, and typically differed by a factor of two in the rest."}, "notes": ["The remaining notes are on the crystal's structure and ground state.", "Without a U, r²SCAN can turn an insulating oxide or halide with moments into a metal.", "r²SCAN can give a metal moments that are too large, or that the real one lacks, and can choose the wrong order."], "caution": "The crystal's structure or ground state is in some doubt; see the notes after the results.", "values": {"log_moment_slope_with_log_volume": 0.1, "hydrostatic_bulk_modulus_GPa": 174}, "structure": {"cell": {"a": 7.796, "c": 7.73}, "sites": [["Sr", "2a", 0, 0, 0], ["Sr", "4c", 0, 0.5, 0], ["Ru", "8f", 0.25, 0.25, 0.25], ["O", "8h", 0.2788, 0.2788, 0], ["O", "16n", 0, 0.2568, 0.2126]], "relaxed_in": "r²SCAN", "starting_structure": "a calculated one from the Alexandria database"}, "ground_state": {"method": "r²SCAN", "program": "dft", "energy_above_hull_meV_per_atom": 57, "magnetic_order": "ferromagnetic", "kind_of_order_is_decided_in_this_method": false}, "notes_on_the_results": {"notes": ["With 2% less and more volume (steps of 0.02 in ln V), and the shape and atoms relaxed, in the same magnetic order, the pressure changes by +3.62 and −3.35 GPa, which is a bulk modulus of 174 GPa. Each 1% of volume changes a by 0.33% and c by 0.35%.", "The integral of the spin density's size, which is 0.54 μB per atom, changes by −0.30% when squeezed and by +0.12% when stretched, so d ln m/d ln V is 0.10. The net moment changes by −0.023 and +0.004 μB per formula unit.", "The remaining notes are on the crystal's structure and ground state.", "The crystal's relaxation began in space group Im-3 with 19 atoms in the primitive cell, and didn't keep that symmetry.", "The ground state leaves out spin–orbit coupling, which is strong on Ru, and can change or remove the moments, and with them the order and any gap."]}, "run_times": {"this_property": ["r²SCAN relaxation in a fixed cell, 6 runs (76 atoms, 100 k-points, spin-polarised): from 2.5 min (1 step) to 5.0 min (4 steps) on 16 vCPUs (AMD EPYC), summing to 23 min."]}}